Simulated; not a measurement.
{"formula": "Nd2O2(O2)", "space_group": "C2/m", "property": "Bader charges", "method": {"name": "r²SCAN, with Bader's analysis of the density", "program": "our DFT code", "known_error": "In our tests on ten compounds of lanthanides with 4f in the core, our DFT code's charge on the lanthanide was 0.03 to 0.08 e higher than VASP's, and no other element's differed by more."}, "notes": ["Sites are numbered by element in the order of the structure's list, and are given only where an element's atoms differ by 0.05 e or more.", "A Bader charge is not an oxidation state: in a salt it's usually smaller, and in an alloy it also counts how the atoms share the space.", "Our own script averages the atoms' charges, and gives any maximum of the density on a bond between two like atoms of a non-metal or metalloid to those atoms.", "The remaining notes are on the crystal's structure and ground state.", "Nd is calculated as trivalent, with its 4f electrons held in the core, so their moment and levels are left out. Its PAW file is pslibrary's, regenerated with an added f projector that was set by agreement with VASP.", "The gap in r²SCAN is usually too narrow, but the 4f levels that are left out, above all Pr's and Tb's, can really lie inside a wide gap, and make the real one narrower still."], "structure": {"cell": {"a": 6.719, "b": 4.035, "c": 6.518, "beta": 97.93}, "sites": [["Nd", "4i", 0.1984, 0, 0.2311], ["O", "4i", 0.1525, 0, 0.8583], ["O", "4i", 0.4226, 0, 0.5714]], "relaxed_in": "r²SCAN", "starting_structure": "a calculated one from the Materials Project"}, "values": {"mean_charges_e": {"Nd": 2.2, "O": -1.1}, "charges_of_unlike_sites_e": {"O1": -1.41, "O2": -0.8}, "mean_basin_volumes_Å3": {"Nd": 16.5, "O": 13.6}}, "ground_state": {"method": "r²SCAN", "program": "our DFT code", "energy_above_hull_meV_per_atom": 0, "magnetic_order_without_4f_moments": "none"}, "run_times": {"this_property": ["Our DFT code, r²SCAN single point with Bader charges (6 atoms, 486 k-points): 12 s on 4 vCPUs (AMD EPYC)."]}}